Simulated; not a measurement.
{"formula": "SrCaZnP2", "space_group": "Cmc2_1", "property": "point defect", "of": {"defect": "Li on Zn's site"}, "method": {"name": "DD-RSH-CAM supercell at one k-point, with the atoms held where r²SCAN left them after a search in PBEsol, and corrected for its size", "program": "VASP 6.6.1, with our DFT code for the band gap and the permittivities, and pydefect 0.10.1 for the correction", "known_error": "Four deep acceptors' levels were 0.4 to 1.2 eV deeper than measured."}, "notes": ["Charges from +1 to −1 were calculated, in a supercell of 50 atoms whose images lie 11.0 Å apart. There, at one mean-value k-point, away from Γ, VASP relaxed ten defect structures with PBEsol, and then, with r²SCAN, the best at each charge that the defect held. A relaxation stops, often at its first step in the second functional, once it is predicted to gain under 4 meV more in the first or 8 meV in the second, and that gain is counted. One that runs out of steps may have up to 50 meV left. The size correction (after Kumagai and Oba) uses a static permittivity of 15.1 to 17.3 by axis.", "Only the nearest neighbours are listed, so longer bonds may be left out.", "A shallow level's depth isn't the hybrid's own, since the model takes its mass and permittivity from the study in r²SCAN."], "structure": {"cell": {"a": 4.075, "b": 16.369, "c": 7.348}, "sites": [["Sr", "4a", 0, 0.0315, 0], ["Ca", "4a", 0, 0.2065, 0.33], ["Zn", "4a", 0, 0.3789, 0.1061], ["P", "4a", 0, 0.171, 0.7285], ["P", "4a", 0, 0.4235, 0.7988]], "relaxed_in": "r²SCAN", "starting_structure": "a calculated one, made by putting other elements into a structure from the Materials Project or the Crystallography Open Database and relaxing it with the learned potential PET-OMat"}, "values": {"host_band_gap_eV": 1.22, "stable_charges": [0, -1], "transition_levels": [{"charges": "0/-1", "above_valence_band_eV": 0.02, "below_conduction_band_eV": 1.19, "kind": "shallow acceptor"}]}, "ground_state": {"method": "r²SCAN", "program": "our DFT code", "energy_above_hull_meV_per_atom": 62, "magnetic_order": "none"}, "notes_on_the_results": {"notes": ["VASP then ran DD-RSH-CAM on two of the defect's structures and on the perfect cell, with the atoms held. Those are the states that were stable in r²SCAN or might become so, and the hybrid hasn't tested any other charge. The valence-band top is the perfect cell's highest level, moved by r²SCAN's step from its k-point to the true top, and the gap of 1.2 eV is DD-RSH-CAM's by our DFT code. DD-RSH-CAM's share of exact exchange falls from 100% at short range to 12% at long range, which is the inverse of the crystal's electronic permittivity, and is half way between at 0.4 Å.", "As the Fermi level rises through the gap, the defect's charge goes from 0 to −1. (0/−1) is shallow: no deeper state of its hole was found, and a hydrogen-like model with a calculated band mass of 0.39 free-electron masses binds it by roughly 0.021 eV. No positive state was found to be stable in the gap.", "Counting from the valence-band top, the study from r²SCAN's energies, in HSE06's gap of 1.0 eV, has (0/−1) shallow, about 0.021 eV from the valence-band top by a hydrogen-like model.", "At a charge of −1, it has 3 P at 2.48 to 2.64 Å, where Zn had 3 P at 2.37 Å, and lies 0.4 Å off the site.", "The remaining notes are on the crystal's structure and ground state.", "The crystal lies 62 meV per atom above another structure of this formula, one from OQMD in space group Cmc2_1 too but with its atoms arranged differently.", "At its size, the gap in r²SCAN is typically 20 to 40% too narrow, by our tests, and can be under half the real one."]}, "run_times": {"this_property": ["Our DFT code, r²SCAN DFPT permittivity and Born charges with their ground state (10 atoms, 120 k-points, 630-point k-mesh for the density and further k-points of its own for the field's response): 76 s on 16 vCPUs (AMD EPYC).", "Our DFT code, RPA@r²SCAN dielectric matrix at one q-point with its ground state (10 atoms, 4 k-points, 1,022 empty bands, 150 eV screening cutoff): 24 s on 16 vCPUs (AMD EPYC).", "Our DFT code, DD-RSH-CAM single point (10 atoms, 80 k-points): 84 s on 16 vCPUs (AMD EPYC).", "Our DFT code, DD-RSH-CAM's screened stand-in single point with band energies (10 atoms, 80 k-points, bands at 2 k-points): 1.8 min on 16 vCPUs (AMD EPYC).", "Our DFT code, r²SCAN single point (10 atoms, 48 k-points): 10 s on 4 vCPUs (AMD EPYC).", "Our DFT code, HSE06 single point with band energies (10 atoms, 80 k-points, bands at 2 k-points): 1.7 min on 16 vCPUs (AMD EPYC).", "Our DFT code, r²SCAN single point with band energies (10 atoms, 80 k-points, bands at 4 k-points): 14 s on 4 vCPUs (AMD EPYC).", "Our DFT code, r²SCAN DFPT Γ-point phonons, permittivity and Born charges with their ground state (10 atoms, 120 k-points, 630-point k-mesh for the density and further k-points of its own for the field's response): 1.8 min on 16 vCPUs (AMD EPYC).", "pydefect, finite-size charge corrections, 10 runs: 2 to 4 s each on 4 vCPUs, summing to 25 s.", "Its runs, timed or not, include those on the perfect crystal, and the semilocal search for the defect's structures."]}}